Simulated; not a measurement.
{"formula": "TlCaVCl6", "space_group": "P312", "property": "effective masses", "method": {"name": "r²SCAN+U+rVV10 without spin–orbit coupling or phonons, as the bare bands' conductivity masses, averaged over each edge's carriers at 300 K", "program": "The DFT code and BoltzTraP2 26.3.1"}, "notes": ["A carrier's mass is the harmonic mean over directions.", "The distance to the next band is the least at one k-point, among the states within 0.1 eV of the edge.", "A density-of-states mass is that of one band with both spins which would hold as many carriers.", "The moments are held in their order, which a real crystal may have lost at 300 K. Another order, even of nearly the same energy, can halve or double a heavy mass.", "These masses can depend strongly on the U, and with the same U two codes differed by a quarter in one of our tests. Real carriers in such a crystal may hop as small polarons, which are left out.", "Coordinates of k are in the reciprocal axes of the conventional cell.", "The remaining notes are on the crystal's structure and ground state.", "In our tests on five chlorides and bromides, the gap in r²SCAN with a U was up to 1.5 eV too narrow.", "r²SCAN+U+rVV10 can choose the wrong magnetic order, or give one to a crystal that really has none."], "caution": "Some of these results are doubtful; see the notes after them.", "structure": {"cell": {"a": 6.719, "c": 6.679}, "sites": [["Tl", "1a", 0, 0, 0], ["Ca", "1d", "1/3", "2/3", 0.5], ["V", "1f", "2/3", "1/3", 0.5], ["Cl", "6l", 0.3834, 0.0358, 0.7092]], "relaxed_in": "r²SCAN+U+rVV10 (U = 1 eV on V)", "starting_structure": "a calculated one from the Alexandria database"}, "values": {"electron_mass_mₑ": 18, "electron_masses_by_direction_mₑ": {"in the ab plane": 46, "along c": 8.0}, "electron_density_of_states_mass_mₑ": 8.8, "effective_density_of_conduction_states_at_300_K_per_cm3": 6.5e+20, "conduction_bottom_at": "Γ", "distance_to_the_next_conduction_band_of_its_spin_eV": 1.26, "distance_to_the_conduction_bottom_of_the_other_spin_eV": 1.2, "hole_mass_mₑ": 1.8, "hole_masses_by_direction_mₑ": {"in the ab plane": 2.8, "along c": 1.1}, "hole_density_of_states_mass_mₑ": 1.9, "effective_density_of_valence_states_at_300_K_per_cm3": 6.4e+19, "valence_top_at": "near k = (0.33, 0.33, 0.07)", "distance_to_the_next_valence_band_of_its_spin_eV": 0.14, "distance_to_the_valence_top_of_the_other_spin_eV": 0.29}, "ground_state": {"method": "r²SCAN+U+rVV10", "program": "dft", "energy_above_hull_meV_per_atom": 45, "magnetic_order": "ferromagnetic", "kind_of_order_is_decided_in_this_method": false}, "notes_on_the_results": {"notes": ["The gap of these bands, 1.35 eV, is well under HSE06's, 2.64, but HSE06 can overstate the gaps of such compounds, so either may be the nearer.", "The remaining notes are on the crystal's structure and ground state.", "The magnetic order is undecided, since the lowest states are too close to rank with confidence.", "The gap depends on the order: in r²SCAN+U+rVV10 and on the same k-points, another state, with opposed spins and no net moment, has a gap that is 0.17 eV wider."], "on_the_method": {"known_error": "We have no test on magnets or on bands as narrow as its electrons', whose masses depend strongly on the functional and the U, and whose real carriers often hop as small polarons."}}, "run_times": {"this_property": ["r²SCAN+U+rVV10 single point with band energies, 5 runs (9 atoms, 192 k-points, spin-polarised): from 10 s (bands at 62 k-points) to 69 s (bands at 320 k-points) on 16 vCPUs, summing to 2.8 min.", "BoltzTraP2, band interpolation and Boltzmann transport (9 atoms, 5 bands, 167 irreducible k-points): 3 s on 4 vCPUs (AMD EPYC).", "Together these used 44 vCPU-minutes."]}}